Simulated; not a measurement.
{"formula": "KBaPS4", "space_group": "Pnma", "property": "refractive index and optical absorption", "method": {"name": "r²SCAN+rVV10 by independent particles, moved to HSE06's gap, without excitons, local fields, phonons or spin–orbit coupling", "program": "dft", "known_error": "In our tests on 54 crystals with direct gaps over 1.2 eV, it missed the refractive index measured below the gap by 3% on average, while Abbe numbers were about a quarter too high, and absorption near the edge was often only half the measured."}, "notes": ["The onsets share the error of HSE06's gap. In our tests on 150 semiconductors to which it gave 1 to 4 eV, HSE06 missed the measured gap by 0.3 eV on average, and was up to about 1 eV too narrow in ionic ones.", "The remaining notes are on the crystal's structure and ground state.", "The gap in r²SCAN+rVV10 is typically 20 to 30% too narrow, by our tests."], "values": {"refractive_index_at_long_wavelengths": 2.04, "electronic_permittivity": 4.17, "refractive_index_at_589_nm": 2.11, "refractive_index_at_589_nm_by_polarisation": {"along a": 2.09, "along b": 2.12, "along c": 2.11}, "birefringence_at_long_wavelengths": 0.02, "birefringence_at_589_nm": 0.028, "abbe_number": 22, "onset_of_direct_absorption_at_1_per_μm_eV": 3.98, "onset_above_band_gap_eV": 0.68, "onset_of_direct_absorption_at_10_per_μm_eV": 4.71, "direct_absorption_at_589_nm_per_μm": 0, "efficiency_of_an_ideal_solar_cell_0.5_μm_thick_by_direct_absorption_percent": 0.4}, "structure": {"cell": {"a": 11.662, "b": 6.667, "c": 9.852}, "sites": [["K", "4c", 0.1107, 0.25, 0.1674], ["Ba", "4c", 0.1449, 0.25, 0.6133], ["P", "4c", 0.3188, 0.25, 0.8973], ["S", "4c", 0.4155, 0.25, 0.0719], ["S", "4c", 0.4157, 0.25, 0.7238], ["S", "8d", 0.2168, 0.002, 0.8927]], "relaxed_in": "r²SCAN+rVV10", "starting_structure": "a measured one from the Crystallography Open Database"}, "ground_state": {"method": "r²SCAN+rVV10", "program": "dft", "energy_above_hull_meV_per_atom": 0, "magnetic_order": "none"}, "notes_on_the_results": {"notes": ["Every transition is moved up by 0.74 eV, which makes the least direct gap 3.31 eV, as in HSE06. That is also its band gap, to within 0.02 eV.", "The transition across r²SCAN+rVV10's least direct gap, at Γ, is weak: its Kane energy 2|p|²/m is 0.03 eV, as a mean over polarisations (0.00 along a, 0.09 along b and 0.00 along c). The first transition at that point whose mean Kane energy is 1 eV or more lies 1.10 eV higher.", "Direct absorption that is under 1 per μm, but can still matter in a thick piece, begins at the least direct gap of 3.31 eV.", "Some polarisation reaches 1 per μm at 3.70 eV, and at 4.13 eV all of them do, a spread of 0.44 eV. By axis, it is first reached at 4.13 eV along a, 3.70 eV along b and 4.05 eV along c.", "Up to 10 eV, the mean ε₂, smoothed, has peaks of 6.6 at 7.1 eV and 7.0 at 8.5 eV."]}, "run_times": {"this_property": ["HSE06 single point with band energies (28 atoms, 18 k-points, bands at 5 k-points): 32 s on 32 vCPUs (AMD EPYC).", "r²SCAN+rVV10 single point with independent-particle optics, 2 runs (28 atoms, 24 k-points): 29 s (1 k-point for the optics, 79 empty bands) and 6.5 min (156 empty bands) on 16 vCPUs (AMD EPYC).", "Together these used 2.2 vCPU-hours."]}}